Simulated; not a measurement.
{"formula": "SrCaZnN2", "space_group": "I4mm", "property": "elastic stiffness", "method": {"name": "r²SCAN, from the stresses under strains of about 1% with the atoms relaxed, at 0 K", "program": "dft", "known_error": "In our tests of r²SCAN on semiconductors and insulators without moments, the bulk modulus was typically 6% from the measured one (167 crystals), and the shear modulus 4%, mostly too high (57)."}, "notes": ["The constants are the independent ones, in Voigt's notation, with x along a and y in the plane of a and b.", "The first three moduli are a polycrystal's, as Hill's means of Reuss's and Voigt's bounds, and they give the sound speeds and the Debye temperature. The hydrostatic bulk modulus is a single crystal's, in the limit of zero pressure. The minimum conductivity is Cahill's estimate of what vibrations alone would carry in the same solid fully disordered, at high temperature, and isn't the crystal's.", "An elastically stable crystal can still have unstable vibrations.", "The remaining notes are on the crystal's structure and ground state.", "The gap in r²SCAN is typically 20 to 30% too narrow, by our tests."], "values": {"bulk_modulus_GPa": 78.6, "shear_modulus_GPa": 41.2, "young_modulus_GPa": 105, "poisson_ratio": 0.28, "elastically_stable": true, "elastic_constants_GPa": {"C11": 139, "C12": 32.3, "C13": 43.8, "C33": 205, "C44": 25.0, "C66": 53.2}, "density_g_per_cm3": 4.18, "hydrostatic_bulk_modulus_GPa": 76.9, "bulk_modulus_bounds_GPa": [76.9, 80.2], "shear_modulus_bounds_GPa": [37.6, 44.8], "universal_anisotropy_index": 1.0, "bulk_over_shear_modulus": 1.91, "young_moduli_along_x_y_z_GPa": [125, 125, 182], "linear_compressibilities_along_x_y_z_per_TPa": [5.17, 5.17, 2.67], "longitudinal_sound_speed_km_per_s": 5.65, "transverse_sound_speed_km_per_s": 3.14, "mean_sound_speed_km_per_s": 3.5, "debye_temperature_K": 400, "minimum_lattice_thermal_conductivity_W_per_m_K": 0.98}, "structure": {"cell": {"a": 3.733, "c": 12.611}, "sites": [["Sr", "2a", 0, 0, 0], ["Ca", "2a", 0, 0, 0.322], ["Zn", "2a", 0, 0, 0.658], ["N", "2a", 0, 0, 0.5134], ["N", "2a", 0, 0, 0.802]], "relaxed_in": "r²SCAN", "starting_structure": "a calculated one from the Open Quantum Materials Database"}, "ground_state": {"method": "r²SCAN", "program": "dft", "energy_above_hull_meV_per_atom": 33, "magnetic_order": "none"}, "run_times": {"this_property": ["r²SCAN relaxation in a fixed cell for the elastic constants, 4 runs (5 atoms, 243 k-points, 5 steps): 17 to 27 s each on 4 vCPUs (AMD EPYC), summing to 82 s."]}}